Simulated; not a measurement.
{"formula": "Sc10Ge3Te3", "space_group": "P-62m", "property": "plasma frequency and Fermi velocity", "method": {"name": "r²SCAN", "program": "The DFT code and BoltzTraP2 26.3.1", "known_error": "In our tests on 28 metals, its plasma frequencies missed the measured ones by 13% in the median and were mostly too high, most of all in the magnets Fe and FeSn, at 1.7 and 2.6 times the measured."}, "notes": ["BoltzTraP2 interpolated the bands from 832 irreducible k-points. The sums over the Fermi surface are at 300 K, without spin–orbit coupling. The plasma frequency is Drude's, unscreened. All electrons are taken to have one mean free path λ, which isn't calculated. Correlations that make electrons heavier are left out.", "These are the figures of the magnetic order that is given, and can change much with that order.", "The remaining notes are on the crystal's structure and ground state.", "r²SCAN can give a metal moments that are too large, or that the real one lacks, and can choose the wrong order."], "structure": {"cell": {"a": 8.237, "c": 5.81}, "sites": [["Sc", "3f", 0.2465, 0, 0], ["Sc", "3g", 0.7531, 0, 0.5], ["Sc", "4h", "1/3", "2/3", 0.2415], ["Ge", "3f", 0.6169, 0, 0], ["Te", "3g", 0.3897, 0, 0.5]], "relaxed_in": "r²SCAN", "starting_structure": "a calculated one from the Alexandria database"}, "values": {"plasma_frequency_eV": 2.05, "rms_fermi_velocity_1e5_m_per_s": 2.56, "resistivity_times_mean_free_path_1e-16_ohm_m2": 33.6, "lowest_plasma_frequency_eV": 1.79, "highest_plasma_frequency_eV": 2.51, "resistivity_times_mean_free_path_along_best_axis_1e-16_ohm_m2": 24.5, "resistivity_times_mean_free_path_along_worst_axis_1e-16_ohm_m2": 41.3, "spin_polarisation_of_current_percent": 57}, "ground_state": {"method": "r²SCAN", "program": "dft", "energy_above_hull_meV_per_atom": 56, "magnetic_order": "ferromagnetic"}, "notes_on_the_results": {"notes": ["The plasma frequency is 1.79 eV in the ab plane and 2.51 along c, with a root mean square of 2.05.", "The resistivity times λ is 41.3 × 10⁻¹⁶ Ω m² in the ab plane and 24.5 along c, with a harmonic mean of 33.6.", "The mean plasma frequency is 1.82 eV for the majority spin and 0.96 eV for the minority spin, which add in squares. In these sums the two spins have 0.28 and 0.24 states per eV and atom, with root-mean-square velocities of 3.08 and 1.76 × 10⁵ m/s. With one relaxation time, the current's spin polarisation is 57%, in favour of the majority spin."]}, "run_times": {"this_property": ["r²SCAN single point with band energies, 10 runs (16 atoms, 324 k-points, spin-polarised): from 62 s (bands at 35 k-points) to 3.2 min (bands at 320 k-points) on 16 vCPUs (AMD EPYC), summing to 22 min.", "BoltzTraP2, band interpolation and Boltzmann transport, 5 runs (16 atoms): from 4 s (15 bands, 35 irreducible k-points) to 10 s (14 bands, 832 irreducible k-points) on 4 vCPUs, summing to 28 s.", "Together these used 6.0 vCPU-hours."]}}